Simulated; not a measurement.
{"formula": "Sc4SiS2", "space_group": "Cmcm", "property": "electric field gradients and quadrupole couplings", "method": {"name": "r²SCAN", "program": "dft", "known_error": "In our tests on 74 crystals, 83 quadrupole couplings of various elements lay typically 10% from the measured ones, and within 25% four times in five, though small ones can be far off."}, "notes": ["The gradients are for atoms at rest. Vzz is the tensor's principal value of largest size. A coupling is the size of eQVzz/h, for the isotope's tabulated quadrupole moment Q (Stone, IAEA, INDC(NDS)-0833, 2021). A site's number counts its element's sites in the structure's order."], "caution": "Some of these results are doubtful; see the notes after them.", "structure": {"cell": {"a": 3.715, "b": 11.956, "c": 12.155}, "sites": [["Sc", "4a", 0, 0, 0], ["Sc", "4c", 0, 0.4469, 0.25], ["Sc", "8f", 0, 0.2728, 0.6237], ["Si", "4c", 0, 0.108, 0.25], ["S", "8f", 0, 0.3643, 0.0608]], "relaxed_in": "r²SCAN", "starting_structure": "a calculated one from the Alexandria database"}, "values": {"sites": {"Sc1": {"Vzz_1e21_V_per_m2": 1.74, "asymmetry": 0.15, "Vzz_axis": "at 83° to its shortest bond (to S)", "isotope": "45Sc", "quadrupole_coupling_size_MHz": 9.27, "highest_NQR_line_MHz": 1.98}, "Sc2": {"Vzz_1e21_V_per_m2": -0.96, "asymmetry": 0.25, "Vzz_axis": "along a", "isotope": "45Sc", "quadrupole_coupling_size_MHz": 5.1, "highest_NQR_line_MHz": 1.09}, "Sc3": {"Vzz_1e21_V_per_m2": -1.62, "asymmetry": 0.04, "Vzz_axis": "at 37° to its shortest bond (to S)", "isotope": "45Sc", "quadrupole_coupling_size_MHz": 8.62, "highest_NQR_line_MHz": 1.85}, "Si": {"Vzz_1e21_V_per_m2": 2.67, "asymmetry": 0.82}, "S": {"Vzz_1e21_V_per_m2": -1.39, "asymmetry": 0.6, "isotope": "33S", "quadrupole_coupling_size_MHz": 2.34, "highest_NQR_line_MHz": 1.24}}}, "ground_state": {"method": "r²SCAN", "program": "dft", "energy_above_hull_meV_per_atom": 35, "magnetic_order": "none"}, "notes_on_the_results": {"notes": ["At Si and S, a coarser mesh of k-points may change the gradient by up to a quarter, or by 0.04 × 10²¹ V/m² where it is small.", "Where the asymmetry is near 1, Vzz's sign and axis say little."]}, "run_times": {"this_property": ["r²SCAN single point with electric field gradients, 2 runs (14 atoms): 9 s (324 k-points) and 16 s (768 k-points) on 16 vCPUs (AMD EPYC)."]}}